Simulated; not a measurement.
{"formula": "CrP4", "space_group": "C2/c", "property": "vacancy", "of": {"defect": "Cr vacancy", "charge": 0}, "method": {"name": "r²SCAN supercell, relaxed in a fixed cell", "program": "dft", "known_error": "In 25 pure metals the vacancy's energy was 0.3 eV from the measured one on average and up to 1.1 eV off, and five vacancies other than O's in compounds with a gap were 0.2 to 1.1 eV too low; no alloy or metallic compound was checked, and of magnetic compounds only two oxides, whose O vacancies were 0.3 and 0.9 eV too high."}, "notes": ["It is in an antiferromagnetic supercell of 80 atoms that repeats every 10.4 Å.", "In the compound the chemical potential of Cr is at most its element's, and wherever it is lower, the vacancy costs less by as much.", "Only the neutral defect was calculated, though in a crystal with a gap a charged one may cost less.", "The remaining notes are on the crystal's structure and ground state.", "r²SCAN can choose the wrong magnetic order, or give one to a crystal that really has none."], "caution": "Some of these results are doubtful; see the notes after them.", "values": {"formation_energy_with_its_atom_put_in_its_element_eV": 2.45, "the_same_with_no_atom_moved_eV": 2.67, "element_as": "antiferromagnetic bcc Cr (space group Im-3m)", "change_of_net_moment_muB": 4.0}, "structure": {"cell": {"a": 5.188, "b": 10.848, "c": 5.924, "beta": 111.21}, "sites": [["Cr", "4e", 0, 0.0699, 0.25], ["P", "8f", 0.2269, 0.2729, 0.8115], ["P", "8f", 0.2273, 0.4163, 0.319]], "relaxed_in": "r²SCAN", "starting_structure": "a calculated one from the Materials Project"}, "ground_state": {"method": "r²SCAN", "program": "dft", "energy_above_hull_meV_per_atom": 0, "magnetic_order": "antiferromagnetic"}, "notes_on_the_results": {"notes": ["In the unrelaxed cell, electrons or holes crowd the bands, for which our own rough estimate has taken 0.13 eV off. Without such corrections, relaxing gains 0.35 eV.", "Relaxing moves the nearest atoms: 6 P by 0.05 Å inwards.", "The crystal's gap in r²SCAN is 0.15 eV, and the vacancy leaves 1.0 empty states in it, about 0.1 eV above the valence band.", "A learned potential (PET-OMat) gave DFT its first guess, and found no other low minimum by pushing the atoms around this vacancy. Seven further starting structures for DFT had a new bond between two of the vacancy's anions, or one anion moved into the empty site. Those gave no clearly lower form. Also relaxed: the same site from a starting structure with bonded anions, 0.03 eV higher (its largest move is P's 0.11 Å); the same site from a starting structure with bonded anions, 0.04 eV higher (its largest move is P's 0.08 Å); the same site from a starting structure with an anion in the empty site, 0.12 eV higher (its largest move is P's 0.13 Å); the same site from a starting structure with an anion in the empty site, 1.40 eV higher; the same site from a starting structure with an anion in the empty site, 1.95 eV higher.", "The remaining notes are on the crystal's structure and ground state.", "Calculated moments can open a gap as narrow as this crystal's in one that is really a metal, as r²SCAN's do in TaSe₂, though a real gap may also be wider."]}, "run_times": {"this_property": ["The learned potential PET-OMat, relaxations of a supercell with a vacancy (79 atoms, 1 defect position): 79 s on 16 vCPUs (AMD EPYC).", "r²SCAN relaxation in a fixed cell, 9 runs (12 k-points, spin-polarised): from 71 s (80 atoms, 4 steps) to 5.4 min (79 atoms, 19 steps) on 16 vCPUs, summing to 23 min.", "r²SCAN single point, 15 runs (spin-polarised): from 7 s (20 atoms, 48 k-points) to 2.6 min (79 atoms, 36 k-points) on 16 vCPUs, summing to 20 min.", "Together these used 12 vCPU-hours.", "Its runs, timed or not, include those on the perfect crystal, but not any shared ones behind its element's energy."]}}